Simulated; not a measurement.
{"formula": "Sc2AgZn2", "space_group": "P4/mbm", "property": "optical response and colour of a metal", "method": {"name": "r²SCAN", "program": "dft", "known_error": "In our tests on 21 metals, its reflectance near 633 nm missed the measured one by 4 percentage points in the median, but by 19 to 28 in copper, TiN and AuAl₂, and in an earlier test by 38 in VN."}, "notes": ["The spectrum is that of independent particles, without local fields or spin–orbit coupling. The free electrons' damping isn't calculated, but taken as 0.1 eV. The transitions between bands are smeared by 0.1 eV, and their lifetimes, which would smooth peaks and dips, are left out.", "A reflectance is a flat surface's at normal incidence, and the colour is that of its mirror reflection in daylight. They and ε are means over polarisations. The film is free-standing and has that mean ε, and the sunlight is AM1.5G. The sphere is far smaller than the wavelength, and a value for a range is a mean over photon energy. The dip is the lowest clear local minimum from 390 to 750 nm, and its place is only rough.", "r²SCAN puts the filled d bands of Ag too high, so any transitions from them begin too low, in a true metal by some tenths of an eV.", "The lowest plasmon is taken as the first energy at which ε₁ rises through zero with an ε₂ under 2, or under 5 if that zero is sharp. The strongest peak of energy loss can lie far higher. Over 8 eV ε₁ often grazes zero, so the plasmon can be many eV wide, and another zero could have counted. Its energy hasn't been tested against measurement."], "structure": {"cell": {"a": 7.049, "c": 3.724}, "sites": [["Sc", "4g", 0.1686, 0.6686, 0], ["Ag", "2b", 0, 0, 0.5], ["Zn", "4h", 0.3711, 0.8711, 0.5]], "relaxed_in": "r²SCAN", "starting_structure": "a calculated one from the Alexandria database"}, "values": {"unscreened_plasma_energy_of_free_electrons_eV": 4.17, "least_unscreened_plasma_energy_over_polarisations_eV": 3.4, "polarisation_of_plasmon_and_onset": "along c", "lowest_plasmon_eV": 12.2, "interband_onset_eV": null, "reflectance_percent": {"450 nm": 61, "550 nm": 47, "633 nm": 54, "650 nm": 56}, "permittivity_at_633_nm": {"ε1": -5.0, "ε2": 11}, "dip_in_reflectance": {"wavelength_nm": 560, "reflectance_percent": 46}, "interband_ε2": {"0.5 eV": 52, "0.75 eV": 35, "1 eV": 20, "1.25 eV": 22, "1.5 eV": 25, "2 eV": 11, "3 eV": 6.0, "5 eV": 6.7}, "plasmonic_quality_−ε1/ε2_at_633_nm": 0.44, "colour_CIELAB": {"L*": 76, "a*": 5, "b*": -8, "C*": 10}, "sunlight_absorbed_by_an_opaque_piece_percent": 41, "daylight_through_a_10_nm_film_percent": 34, "width_of_hyperbolic_range_eV": 0.0, "absorption_of_a_small_sphere_in_water_um2_per_um3": {"400 to 700 nm": 25, "700 to 1350 nm": 6.5}, "mean_interband_ε2_from_800_to_2500_nm": 29}, "ground_state": {"method": "r²SCAN", "program": "dft", "energy_above_hull_meV_per_atom": 68, "magnetic_order": "none"}, "notes_on_the_results": {"notes": ["The free electrons' plasma energy is 4.17 eV (3.4 across c and 5.4 along c). The plasmon is given for light polarised along c, where the crystal conducts best. That polarisation's ε₁ first rises through zero at 1.98 eV, but with an ε₂ of 8.5 that is too damped to count as a plasmon. The lowest zero that is sharp, or has little loss, is the plasmon at 12.20 eV.", "Up to 8 eV, the mean ε₂ of the transitions between bands has local peaks of 14 at 2.5 eV and 10 at 5.4 eV. For light polarised along c, the ε₂ of the transitions between bands is already over 1 at 0.3 eV, the lowest energy that is looked at, so no onset is given. A clear window, in which it stays under 1 just above the plasmon, is looked for only where the plasmon lies under 5 eV.", "At 633 nm, by axis, ε is −7.3 + 13i across c and −0.40 + 8.5i along c. Depending on the polarisation, it reflects 61% across c and 41% along c, a contrast of 20 points.", "Between 0.5 and 5 eV, a small sphere of it in water absorbs with its most prominent peak at 4.24 eV, where its cross-section for each volume is 60 μm² per μm³ and ε is −0.75 + 6.0i for the polarisation that absorbs most. The sphere's plasmon needs ε₁ near −3.5 and a small ε₂.", "From 1.98 eV to 2.52 eV, ε₁ is negative for one polarisation and positive for another, and that is the widest of several such stretches. But to count as hyperbolic it has to be larger in size than ε₂ in both, and no such range is 0.05 eV wide. Within that stretch it comes nearest at 2.13 eV, where ε is −3.6 + 12i across c and 3.0 + 9.6i along c."]}, "run_times": {"this_property": ["r²SCAN single point with independent-particle optics (10 atoms, 288 k-points, 72-point k-mesh for the optics, 143 bands, k·p interpolation between the k-points): 78 s on 4 vCPUs (AMD EPYC)."]}}